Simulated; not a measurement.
{"formula": "BiScS2", "space_group": "P1", "property": "lattice thermal conductivity", "of": {"temperature_K": 600}, "method": {"name": "the phonons' Boltzmann equation with three-phonon, four-phonon and isotope scattering, and wave-like tunnelling between branches, on forces from r²SCAN+rVV10", "program": "The DFT code, phono3py 4.13 and FourPhonon 1.3, with our own scripts for the force constants", "known_error": "In our tests near 300 K, some in PBEsol, crystals that were too anharmonic for this method or had imaginary modes came out at 0.3 to 4 times the measured value."}, "notes": ["The crystal is taken as perfectly ordered, and any mixing of its elements on one kind of site, as in a solid solution, would usually lower the conductivity, and greatly if their masses differ widely.", "An element's sites are numbered in the order in which the structure lists them.", "Wavevectors q are in the reciprocal axes of the conventional cell.", "The vibrations are calculated without spin–orbit coupling, which can shift them with such heavy atoms.", "The remaining notes are on the crystal's structure and ground state.", "Without spin–orbit coupling, the gap in r²SCAN+rVV10 of a compound of Pb, Bi or Po can be far wider than the real one, as it is in PbTe and Bi₂Te₃.", "With spin–orbit coupling a gap in r²SCAN+rVV10 is usually too narrow, so it needn't be nearer the real one than the gap without."], "caution": "Some of these results are doubtful; see the notes after them.", "values": {"conductivity_W_per_m_K": null}, "structure": {"cell": {"a": 3.888, "b": 6.368, "c": 8.165, "alpha": 93.1, "beta": 96.23, "gamma": 90.58}, "sites": [["Bi", "1a", 0, 0, 0], ["Bi", "1a", 0.4846, 0.6393, 0.0018], ["Sc", "1a", 0.1082, 0.4348, 0.4988], ["Sc", "1a", 0.6086, 0.9429, 0.505], ["S", "1a", 0.0673, 0.082, 0.3263], ["S", "1a", 0.1505, 0.7876, 0.6719], ["S", "1a", 0.5751, 0.594, 0.3259], ["S", "1a", 0.6464, 0.2917, 0.6642]], "relaxed_in": "r²SCAN+rVV10", "starting_structure": "a calculated one from the Alexandria database"}, "ground_state": {"method": "r²SCAN+rVV10", "program": "dft", "energy_above_hull_meV_per_atom": 54, "magnetic_order": "none"}, "notes_on_the_results": {"notes": ["The conductivity isn't settled, since at 600 K the calculated widths of its phonons are on average 10.3% of their frequencies, and we trust this perturbation theory only up to 8%. Without four-phonon scattering, whose calculated rates are unsure once they are so high, the mean width would be 5.7%. The fitted force constants give no imaginary phonon.", "The solution itself came to 0.91 W/(m K), as a mean over directions. That and the figures below may be far off, and count as no values. In our tests, crystals that were too anharmonic mostly came out at 0.4 to 0.9 times their measured conductivities, but CuI at 4 times. The force constants were fitted to the forces in 296 randomly displaced supercells, with Born charges found by perturbation theory with r²SCAN.", "By direction, the solution came to 1.20 W/(m K) along a, 1.11 along b and 0.45 along c, and its principal values are 0.44, 1.08 and 1.22. The lowest lies 1° from the normal to a and b.", "The heat capacity is 1.62 MJ/(m³ K). In displacements as large as classical thermal motion's, the cubic forces are 29% of the harmonic ones. The strongest bonds set that figure, which says little of a loosely held atom. Over all the modes, most of which carry little heat, the phonons' widths are on average 10.3% of their frequencies, and would be 5.7% without four-phonon scattering. Four-phonon collisions make 30% of the scattering of those that carry the heat.", "Half of the heat is carried by phonons below 96 cm⁻¹, and nine tenths below 186, in a spectrum that reaches 386. Half is carried by free paths of over 2.9 nm, in modes that hold 4.3% of the heat capacity. Half is carried by phonons that are faster than 2.5 km/s, and half by those that live longer than 1.1 ps. These medians follow whichever modes still carry the heat, so more scattering can raise them. Those figures are of the mean over directions. In the worst one, half of the heat is carried by modes that hold 0.40% of the heat capacity, and the carriers' velocities have a median component that way of 1.5 km/s, and their lifetimes a median of 1.4 ps. In the best, those are 2.4%, 2.1 km/s and 1.1 ps.", "By frequency, in steps of 50 cm⁻¹ from zero, the shares of the heat are 30, 25, 16, 21, 2 and 3%, with 3% above 300. By branch, counted from the lowest at each wavevector, the first 6 carry 5, 11, 12, 3, 16 and 12%, and the other 18 together 40%.", "These are the 8 modes with the largest shares of the heat on this mesh of 1,309 wavevectors, each with its number of equivalent wavevectors, its frequency, speed and lifetime, and their joint share: branch 3 at q = (1/17, 0, 0), ×2, 20 cm⁻¹, 3.1 km/s, 18 ps, 1.5%; branch 2 at q = (1/17, 0, −1/7), ×2, 19 cm⁻¹, 2.6 km/s, 21 ps, 1.3%; branch 1 at q = (0, 0, 1/7), ×2, 5 cm⁻¹, 0.98 km/s, 100 ps, 1.0%; branch 3 at q = (0, 1/11, 0), ×2, 16 cm⁻¹, 2.3 km/s, 23 ps, 1.0%; branch 2 at q = (0, 0, 1/7), ×2, 11 cm⁻¹, 1.7 km/s, 32 ps, 0.9%; branch 2 at q = (1/17, 0, 1/7), ×2, 20 cm⁻¹, 2.5 km/s, 15 ps, 0.7%; branch 2 at q = (0, 1/11, 0), ×2, 11 cm⁻¹, 1.9 km/s, 24 ps, 0.7%; branch 1 at q = (0, 1/11, −1/7), ×2, 12 cm⁻¹, 1.7 km/s, 22 ps, 0.6%. The modes nearest Γ also stand for the longer waves that the mesh misses, so their shares, and those of the lowest frequencies, depend on the mesh. The four-phonon rates are sampled at random, so the lifetime and share of a mode that is scattered mostly that way can be far off.", "It would be 48% higher without four-phonon scattering, the same with one isotope of each element, and the same by relaxation times, which treat every collision as resisting the flow. Tunnelling between modes gives 29% of it, or 0.27 W/(m K), which is left out of the shares of the heat above. Our own correction for the longest sound waves, which phono3py's mesh samples poorly, gives 3% of the conductivity. In grains of 100 nm, whose walls scatter every phonon, it is 0.87 W/(m K), or 96% as much. That includes 0.27 W/(m K) of tunnelling, which was calculated again with the walls' scattering added to the modes' widths. Of the heat in those grains, tunnelling aside, half is carried below 98 cm⁻¹ and nine tenths below 188, and the lowest three branches carry 26%. With tunnelling, the conductivity within such a grain is 1.14 W/(m K) along a, 1.07 along b and 0.42 along c. Tunnelling isn't calculated again for the mean values without four-phonon scattering and with one isotope of each element, but is held at 0.27 W/(m K).", "By the fitted force constants, the lowest optical mode at Γ is 36 cm⁻¹, with 44% of its kinetic energy on Bi (24% on Bi1 and 21% on Bi2), 31% on S and 24% on Sc (15% on Sc2); and the lowest mode of the waves that double the cell, at q = (0, 0, 1/2), is 17 cm⁻¹, moving the atoms mostly along a, with 66% of its kinetic energy on Bi (33% on Bi1 and 33% on Bi2), 20% on S and 14% on Sc. Under 40 cm⁻¹ the fit can be off by tens of cm⁻¹, and can hide a weak instability. A mode can be low because its atoms are heavy, so these shares needn't show which atom is held most loosely.", "At 600 K its phonons are strongly damped. Heat then also shifts their frequencies, which is left out, and can change the value by a third or more.", "Its harmonic spectrum, by frozen waves, leaves it unsettled whether any mode is imaginary."]}, "run_times": {"this_property": ["Drawing of randomly displaced supercells: 2 s on 4 vCPUs (AMD EPYC).", "r²SCAN+rVV10 single point, 300 runs: from 8 s (24 atoms, 36 k-points) to 65 s (40 atoms, 48 k-points) on 16 vCPUs, summing to 2.2 h.", "r²SCAN DFPT permittivity and Born charges with their ground state (8 atoms, 108 k-points, 450-point k-mesh for the density and further k-points of its own for the field's response): 8.5 min on 16 vCPUs (Intel Xeon).", "phono3py and FourPhonon, phonon Boltzmann transport with three-phonon scattering and randomly sampled four-phonon processes, after a fit of force constants to given forces (8 atoms, 1,309 three-phonon q-points): 11 min on 16 vCPUs (AMD EPYC).", "Together these used 41 vCPU-hours."]}}